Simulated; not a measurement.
{"formula": "Nb3V(PO4)6", "space_group": "P1", "property": "band gap", "method": {"name": "HSE06, without phonons or spin–orbit coupling", "program": "dft", "known_error": "In our tests on seven magnetic oxides of Ti or V, HSE06's gap was 0.9 to 2.2 eV wider than the measured one."}, "notes": ["Excitations within a partly filled d shell can absorb light far below this gap.", "Coordinates of k are in the reciprocal axes of the conventional cell.", "The remaining notes are on the crystal's structure and ground state.", "r²SCAN+U can choose the wrong magnetic order, or give one to a crystal that really has none.", "With a U, an order of the d orbitals can distort a crystal far more than it really does."], "caution": "The crystal's structure or ground state is in some doubt; see the notes after the results.", "values": {"band_gap_eV": 2.7, "gap_type": "direct", "valence_top_at": "zone-boundary point k = (0, 0, 0.5)", "conduction_bottom_at": "zone-boundary point k = (0, 0, 0.5)", "least_direct_gap_eV": 2.7, "sizes_of_the_largest_moments_within_atomic_spheres_μB": {"V": 1.55}}, "structure": {"cell": {"a": 8.654, "b": 8.657, "c": 8.932, "alpha": 61.06, "beta": 61.07, "gamma": 60.02}, "sites": [["Nb", "1a", 0, 0, 0], ["Nb", "1a", 0.215, 0.2179, 0.3508], ["Nb", "1a", 0.7167, 0.7195, 0.8455], ["V", "1a", 0.5015, 0.5002, 0.4964], ["P", "1a", 0.1128, 0.3921, 0.6725], ["P", "1a", 0.3263, 0.8846, 0.1798], ["P", "1a", 0.3902, 0.8229, 0.6735], ["P", "1a", 0.6091, 0.3282, 0.1791], ["P", "1a", 0.821, 0.1144, 0.6724], ["P", "1a", 0.8832, 0.6093, 0.1812], ["O", "1a", 0.0587, 0.4291, 0.2041], ["O", "1a", 0.0677, 0.2272, 0.8414], ["O", "1a", 0.1197, 0.3668, 0.5096], ["O", "1a", 0.1433, 0.9394, 0.1466], ["O", "1a", 0.2291, 0.8602, 0.8458], ["O", "1a", 0.2893, 0.4035, 0.65], ["O", "1a", 0.3088, 0.0565, 0.2083], ["O", "1a", 0.3458, 0.7117, 0.3399], ["O", "1a", 0.3597, 0.0059, 0.5132], ["O", "1a", 0.4005, 0.6601, 0.6482], ["O", "1a", 0.4267, 0.3088, 0.2092], ["O", "1a", 0.4909, 0.8618, 0.0052], ["O", "1a", 0.572, 0.7884, 0.6977], ["O", "1a", 0.6063, 0.346, 0.3385], ["O", "1a", 0.6382, 0.4949, 0.0062], ["O", "1a", 0.6525, 0.2885, 0.6553], ["O", "1a", 0.7149, 0.5977, 0.346], ["O", "1a", 0.771, 0.1469, 0.1431], ["O", "1a", 0.7879, 0.9415, 0.6984], ["O", "1a", 0.8548, 0.6422, 0.0096], ["O", "1a", 0.8655, 0.0657, 0.8407], ["O", "1a", 0.9356, 0.773, 0.1461], ["O", "1a", 0.9408, 0.5717, 0.7011], ["O", "1a", 0.9996, 0.127, 0.5076]], "relaxed_in": "r²SCAN+U (U = 1 eV on V)", "starting_structure": "a calculated one from the Materials Project"}, "ground_state": {"method": "r²SCAN+U", "program": "dft", "energy_above_hull_meV_per_atom": 0, "band_gap_eV": 1.52, "magnetic_order": "ferromagnetic", "kind_of_order_is_decided_in_this_method": false}, "notes_on_the_results": {"notes": ["Both edges belong to the majority spin.", "The valence bands are as high at the zone-boundary point k = (0, 0.5, 0), to within 0.01 eV.", "The remaining notes are on the crystal's structure and ground state.", "The crystal's structure is within 0.1 Å of space group R3.", "The crystal's relaxation began in space group R3 with 34 atoms in the primitive cell, and didn't keep that symmetry.", "The magnetic order is undecided, since the lowest states are too close to rank with confidence. The spins lie 8.7 Å or more apart and hardly couple, so they would be paramagnetic at all but the lowest temperatures."]}, "run_times": {"this_property": ["HSE06 single point with band energies (34 atoms, 3×3×3 k-mesh, bands at 10 k-points, spin-polarised): 3.2 min on 32 vCPUs (AMD EPYC)."]}}